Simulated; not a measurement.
{"step": "Al(CH3)* → Al* + CH3*", "face": "NiAl(100)", "about": "Part of a network of reactions for the thermal atomic layer deposition of NiAl on itself. The slab was cut from the crystal at rev-vdW-DF2's lattice (a = 2.881 Å), and is 8.6 Å thick, with its lowest 57% of atoms held and Al outermost. In rev-vdW-DF2 its surface energy is 26% above that of the lowest face that was tried, (110), at chemical potentials midway between those of the film's equilibria with its two neighbouring solids. In rev-vdW-DF2's tests of this slab with Cl, CO and an adatom, a finer k-mesh than the energies' moved an energy of adsorption by up to 0.02 eV (1.4%), a wider cell (where the site was the same) by 0.007 eV (0.4%), and more held layers by 0.03 eV (1.9%), where the percentages are of those energies' mean size.", "method": "Plane-wave PAW DFT in our DFT code. rev-vdW-DF2 made the structures and vibrations, from starts that learned potentials proposed, and r²SCAN+rVV10, optB88-vdW and RPBE are single points on those structures. optB88-vdW is close kin to rev-vdW-DF2, so their agreement shows little, and RPBE has no dispersion, so it binds large fragments too weakly. A star marks what is adsorbed. Each fragment is alone in its cell on a clean face, where a film that grows is crowded and rough. Energies are electronic, with no zero-point energy unless they say so. The slab is Al48Ni36, with its lowest 48 atoms held, in a cell of 1.00 nm² by 25 Å, with a dipole correction. Its k-mesh is 2×2 shifted for structures and 3×3 shifted for energies, which are extrapolated from a Gaussian smearing of 0.2 eV. Each energy had a search for lower electronic states. rev-vdW-DF2's also tested for a magnet, and the other methods have spin only where it found one. Wavenumbers are with the slab held still, so by the reduced mass the stretch of a bond to one of its atoms is too low, by up to about half where that atom is much the lighter. Reactants and products are each at their lowest found, and apart, from runs that aren't among those timed here. Atoms count as bonded within 1.22 times the sum of their covalent radii plus 0.1 Å, and hollows of different stacking aren't told apart.", "search": "The learned potential PET-MAD began 18 scans and 40 guesses with the bonds half made, and refined the lowest, which it also tried at 24 other places. Another learned potential climbed from 32 copies of the lowest tops. DFT tried 2 of the lowest paths, and a lower one may exist. Moves between sites and conformers are taken to be faster than the step. One calculator jumped between all these structures, which is the likely cause of any warning on its trajectory's energy.", "known_errors": ["Against 15 barriers of small molecules on Ru, Rh, Ir and NiAl, derived from measurements (three are those of functionals that match molecular beams, one of them RPBE), the mean absolute error was 0.41 eV (46% of the mean size) in rev-vdW-DF2, 0.50 (55%) in r²SCAN+rVV10, 0.35 (39%) in optB88-vdW and 0.16 (18%) in RPBE. On average rev-vdW-DF2 put the 7 from the gas 0.56 eV (77%) too low, the 5 splittings on the surface 0.29 eV (31%) too low and the 3 recombinations 0.28 eV (22%) too high. In rev-vdW-DF2, 29 differences between them of over 0.2 eV (0.87 on average) were 58% off, and 86% had the right sign. So rev-vdW-DF2 missed our pass mark (0.2 eV and 25%, with differences under 50% off and 85% right in sign). RPBE met it. Trends between faces are barely tested. No measured case had a halogen, a precursor or a large ligand, or was on Mo or a silicide.", "In all 26 whole reactions that were checked against tabulated enthalpies (of metal halides, carbonyls and RuO₄), all four methods put the way from the gaseous precursor to the film too far uphill, by a mean 1.6 to 1.9 eV a molecule (47% to 57% of the mean size). Their spread doesn't show this error, and how it's shared among the steps is unknown.", "A random 162 steps were searched again on PET-MAD alone, about three times as hard and from another seed. In rev-vdW-DF2 its top was over 0.1 eV lower (about 14% of a typical barrier) in 24, and that much higher in 11. Only 10 of the lower ones were converged saddles that lead to the products, and those were at most 0.5 eV lower.", "As a test of the program alone, VASP made r²SCAN+rVV10 single points on the same structures for 1099 steps of smaller fragments without spin. Its barriers differed from our DFT code's by a mean 0.004 eV (0.6% of their mean size), and by at most 0.03."], "outcome": "On the lowest proposed path DFT couldn't converge this step's saddle, so the barrier is only an estimate, which may be too high or too low. The top is no stationary point: DFT relaxed it with its reacting coordinates held where PET-MAD's path was highest, and with springs on any other bond within the adsorbate that was about to part. ", "reaction_energy_eV": {"rev-vdW-DF2": -0.22, "r²SCAN+rVV10": -0.27, "optB88-vdW": -0.23, "RPBE": 0.01, "range": "0.28 eV, 153% of their mean size (0.05 eV without RPBE)", "signs": "too near zero to tell"}, "in_rev-vdW-DF2": {"apart": {"Al(CH3)*": "Al to 4 Al", "Al*": "Al to 4 Al", "CH3*": "C to 1 Al"}, "at_the_top": {"bonds_to_the_slab_Å": {"Al1–Al(s)": [2.57, 2.62, 2.62, 2.8], "C2–Al(s)": [2.08]}, "own_bonds_Å": {"C2–H3": 1.12, "C2–H4": 1.1, "C2–H5": 1.1}, "bader_charge_e": -0.76, "bader_charges_e": {"Al1": 0.03, "C2": -0.71, "H3": -0.1, "H4": 0.0, "H5": 0.01}, "work_function_eV": {"clean": 4.22, "with_it": 4.19}, "largest_move_of_a_slab_atom_Å": 0.2, "wavenumbers_cm-1": "75i 141 185 203 215 233 405 537 633 1190 1334 1377 2692 2922 3005"}}, "run_times": ["a search for a fragment's poses with the learned potential PET-MAD (89 atoms): 158 s on 16 vCPUs (AMD EPYC).", "a search for a step's saddles with the learned potential PET-MAD (89 atoms): 1,042 s on 16 vCPUs (Intel Xeon).", "rev-vdW-DF2 search for a saddle and its ends in our DFT code, with the learned potential PET-MAD choosing the steps (89 atoms): 5,719 s on 16 vCPUs (Intel Xeon).", "rev-vdW-DF2 relaxation of a slab in our DFT code (84 atoms): 53 s on 16 vCPUs (Intel Xeon).", "rev-vdW-DF2 single point on a slab in our DFT code, with a search for lower electronic states, 3 runs (84 to 89 atoms): 25 to 516 s each on 16 vCPUs (AMD EPYC, Intel Xeon).", "r²SCAN+rVV10 single point on a slab in our DFT code, with a search for lower electronic states, 2 runs (84 to 89 atoms): 202 to 214 s each on 16 vCPUs (Intel Xeon).", "optB88-vdW single point on a slab in our DFT code, with a search for lower electronic states, 2 runs (84 to 89 atoms): 37 to 84 s each on 16 vCPUs (AMD EPYC, Intel Xeon).", "RPBE single point on a slab in our DFT code, with a search for lower electronic states, 2 runs (84 to 89 atoms): 58 to 73 s each on 16 vCPUs (Intel Xeon).", "searches for saddles and their ends with a learned potential, and not DFT (89 atoms): 24 s on one shared H100.", "rev-vdW-DF2 force constants of an adsorbate by finite differences in our DFT code (89 atoms): 756 s on 16 vCPUs (Intel Xeon)."]}